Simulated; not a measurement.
{"material": "amorphous Fe₇₂Co₁₅B₁₃", "nominal_atomic_percent": {"B": 13.0, "Co": 15.0, "Fe": 72.0}, "how_its_cells_were_made": "The learned potential PET-OMat-S 1.0 cooled 4 melts of about 100 atoms (starting temperature 2600 to 3000 K) at 72 to 83 K/ps, with its pressure corrected to DFT's, to 45% of their starting temperature, and then to 300 K in a few ps. VASP, in r²SCAN at one k-point, with collinear spin from a ferromagnetic start, then relaxed each glass's atoms and volume at 0 K. So fast a quench leaves more disorder than a real glass has, and the composition may really crystallise or unmix.", "cell": "Number 4 of 4. One cell's values scatter about the glass's.", "atoms_in_the_cell": {"B": 13, "Co": 15, "Fe": 72}, "structure": {"method": "A learned potential's quench, relaxed in r²SCAN by VASP.", "cubic_cell_side_angstrom": 10.332, "positions_angstrom": {"B": [[3.68, 5.46, 0.65], [0.92, 6.46, 1.67], [2.03, 0.3, 9.51], [0.95, 7.92, 8.18], [5.95, 4.75, 8.88], [5.96, 7.37, 3.2], [8.76, 2.42, 8.91], [4.51, 8.44, 0.27], [5.31, 2.9, 0.83], [8.34, 3.48, 5.88], [9.25, 1.04, 4.24], [5.2, 0.78, 7.76], [1.7, 6.94, 5.45]], "Co": [[2.79, 1.02, 5.38], [4.11, 9.66, 6.39], [4.85, 1.27, 1.87], [6.35, 9.86, 0.75], [6.53, 9.75, 7.04], [2.78, 1.39, 2.66], [0.09, 2.99, 0.07], [4.38, 4.67, 4.42], [6.43, 0.27, 3.3], [7.51, 2.12, 4.29], [4.61, 2.31, 4.04], [6.84, 3.06, 9.8], [8.08, 10.01, 5.18], [2.2, 9.33, 2.79], [4.79, 8.72, 2.31]], "Fe": [[8.71, 0.14, 2.4], [2.85, 7.32, 1.3], [3.38, 10.12, 0.77], [3.71, 3.66, 1.94], [5.7, 4.89, 0.72], [7.09, 1.75, 1.42], [3.74, 7.39, 4.37], [9.28, 2.44, 2.5], [7.29, 5.86, 2.41], [7.64, 8.43, 2.71], [5.56, 2.8, 7.78], [5.7, 1.13, 5.68], [4.08, 3.91, 9.53], [9.79, 4.97, 9.29], [0.69, 7.04, 10.06], [2.53, 2.19, 0.08], [1.04, 7.3, 3.56], [4.7, 5.99, 2.54], [1.83, 3.79, 8.44], [6.33, 3.79, 5.67], [0.81, 0.71, 1.11], [4.11, 10.16, 3.95], [1.7, 4.82, 0.49], [6.24, 7.42, 0.92], [6.32, 6.18, 4.89], [10.1, 4.93, 2.54], [10.01, 2.91, 4.83], [4.6, 5.23, 7.22], [8.83, 5.54, 6.25], [7.76, 4.0, 7.93], [0.29, 9.42, 9.62], [0.03, 8.06, 6.23], [9.96, 9.22, 3.99], [8.95, 0.98, 0.07], [9.91, 3.4, 7.32], [4.66, 9.38, 8.74], [7.51, 5.89, 9.82], [8.36, 4.05, 0.99], [5.98, 8.79, 4.76], [4.9, 1.37, 9.81], [8.24, 4.47, 4.03], [3.85, 3.07, 6.24], [3.16, 1.45, 8.07], [2.61, 8.49, 9.47], [0.47, 5.22, 4.88], [0.76, 5.93, 7.32], [7.05, 0.63, 9.03], [4.88, 6.69, 9.36], [5.24, 7.66, 6.83], [1.68, 9.84, 7.53], [2.36, 5.41, 2.95], [0.9, 0.98, 3.77], [9.15, 7.24, 8.39], [1.22, 3.05, 2.16], [8.08, 1.63, 6.81], [8.44, 8.8, 0.19], [1.49, 2.45, 6.47], [6.82, 6.07, 7.47], [2.76, 7.64, 7.05], [10.32, 0.48, 6.04], [7.82, 7.89, 6.26], [0.43, 1.43, 8.59], [8.96, 9.7, 7.83], [6.87, 8.22, 8.77], [2.27, 3.3, 4.28], [0.21, 8.64, 1.61], [9.15, 6.64, 1.15], [6.16, 3.63, 2.84], [2.65, 5.2, 5.94], [8.94, 6.91, 4.12], [2.62, 6.05, 8.92], [1.95, 9.13, 5.11]]}}, "density": {"method": "The volume that VASP's r²SCAN gave after the learned potential's quench.", "known_error": "Against 31 measured amorphous metals it was 3% high on average, and its root-mean-square error in a change was 9%.", "g_per_cm3": 7.6}}